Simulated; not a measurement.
{"formula": "ThPuO4", "space_group": "R-3m", "property": "magnetic ground state among collinear orders", "method": {"name": "r²SCAN+U (U = 1 eV on Pu)", "program": "dft", "known_error": "Our tests don't give its error for the magnetic order of a compound of Np or Pu, and it can choose the wrong order, or give one to a crystal that really has none."}, "notes": ["The moments are spins alone, and a site's is that within a sphere whose radius is about 0.4 of its atom's shortest bond.", "The values with spin–orbit coupling rest on a further run, with no atom moved and the spins started along c. All the others leave it out. A small change in an actinide's spin doesn't show that the coupling matters little.", "The moments on plutonium are the spins alone, without the orbital moment, which opposes the spin and is usually as large or larger. The real moments on plutonium, and their order, may be quite different, or they may vanish."], "caution": "Some of these results are doubtful; see the notes after them.", "values": {"magnetic_order": "ferromagnetic", "kind_of_order_is_decided_in_this_method": false, "net_moment_μB_per_formula_unit": 4.0, "magnetisation_T": 0.56, "site_moments_μB": {"Pu": 3.68}, "with_spin_orbit": {"sizes_of_spin_moments_μB": {"Pu": 3.52}, "net_spin_moment_μB_per_formula_unit": 3.86}, "without_it_on_the_same_k_points": {"sizes_of_spin_moments_μB": {"Pu": 3.68}, "net_spin_moment_μB_per_formula_unit": 4.0}, "list_of_orders": [{"order": "spins opposed in none of the Pu–Pu pairs at 3.89 Å, none at 6.74 Å and all at 6.76 Å", "energy_meV_per_magnetic_atom": -0.2}, {"order": "spins opposed in none of the Pu–Pu pairs at 3.89 Å, none at 6.74 Å and half at 6.76 Å", "energy_meV_per_magnetic_atom": 0.0}, {"order": "parallel spins", "energy_meV_per_magnetic_atom": 0}, {"order": "spins opposed in 1/3 of the Pu–Pu pairs at 3.89 Å, 2/3 at 6.74 Å and 5/6 at 6.76 Å", "energy_meV_per_magnetic_atom": 4.4}]}, "structure": {"cell": {"a": 3.891, "c": 19.128}, "sites": [["Th", "3a", 0, 0, 0], ["Pu", "3b", 0, 0, 0.5], ["O", "6c", 0, 0, 0.1279], ["O", "6c", 0, 0, 0.3765]], "relaxed_in": "r²SCAN+U (U = 1 eV on Pu)", "starting_structure": "a calculated one from the Alexandria database"}, "ground_state": {"method": "r²SCAN+U", "program": "dft", "energy_above_hull_meV_per_atom": 12}, "notes_on_the_results": {"notes": ["By their coarse meshes of k-points, the list's energies can be several meV off.", "The magnetic order is undecided, since the lowest states are too close to rank with confidence. One of them has opposed spins and no net moment, and the values are for another.", "No state is clearly lower than this one, of those found from eight collinear starts. The list's distances and energies, per Pu, are from rougher runs with fewer k-points, on the structure relaxed from parallel spins. With the full k-points, and relaxed only where that promised a gain, the best other state lies 0.2 meV per Pu lower. That is so slight that parallel spins are shown by convention. The list leaves out further states, from +8.7 up.", "The electrons with a U may settle in several states, and this is the lowest that a search found in this cell. A run that starts from free atoms' orbitals, with high parallel spins, ends instead in a metal. That lies 71 meV per atom above the lowest state that a search of the orbitals finds, with both on a starting guess that a learned potential had relaxed and DFT hadn't."]}}